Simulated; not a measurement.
{"formula": "PbMnCl4", "space_group": "I4_1/amd", "property": "relaxed structure and formation energy", "method": {"name": "r²SCAN+U+rVV10 (U = 1.7 eV on Mn)", "program": "dft", "known_error": "On oxides and halides with a U in our tests, it missed measured formation enthalpies by 0.03 eV per atom and volumes by 2% on average. Its competing phases and elements may have used any of our builds. Put on one zero, their energies agreed within 0.13 meV per atom in nine of ten, but about one magnetic run in fifty ended in another state."}, "notes": ["A learned potential took the relaxation's first steps, and DFT finished it. No distortion of lower symmetry was looked for, except any that an order of spins or orbitals brings, so the crystal may be unstable against one.", "The values with spin–orbit coupling rest on a further run, with no atom moved and the spins started along c. All the others leave it out. In our tests on four compounds of Pb, formation energies lay 0.12 eV per atom below measured enthalpies on average without the coupling, and 0.03 below with it.", "The hull is built from a list of measured and predicted phases of these elements, in the same method. Most of those were relaxed by a learned potential and then loosely by DFT, which in a few left the potential's cell as it was.", "The energies of the metals with a U, and of O₂, F₂ and Cl₂, each have a shift that is fitted to measured formation enthalpies.", "The formation energy is relative to fcc Pb, Mn's fitted energy and Cl₂'s fitted energy.", "Our list of phases has no other structure of this formula, so none was compared.", "Its gap is called direct or indirect in the zone of the magnetic cell, which is twice as large as the crystal's primitive cell and folds its bands.", "In our tests on five chlorides and bromides, the gap in r²SCAN with a U was up to 1.5 eV too narrow.", "With spin–orbit coupling a gap in r²SCAN+U+rVV10 is usually too narrow, so it needn't be nearer the real one than the gap without.", "r²SCAN+U+rVV10 can choose the wrong magnetic order, or give one to a crystal that really has none."], "structure": {"origin_choice": 2, "cell": {"a": 9.199, "c": 8.402}, "sites": [["Pb", "4a", 0, 0.75, 0.125], ["Mn", "4b", 0, 0.25, 0.375], ["Cl", "16h", 0, 0.0627, 0.1842]], "relaxed_in": "r²SCAN+U+rVV10 (U = 1.7 eV on Mn)", "before_relaxation": {"source": "a calculated one from the Alexandria database", "space_group": "I4_1/amd", "origin_choice": 2, "cell": {"a": 9.336, "c": 8.405}, "sites": [["Pb", "4a", 0, 0.75, 0.125], ["Mn", "4b", 0, 0.25, 0.375], ["Cl", "16h", 0, 0.0647, 0.1864]]}}, "values": {"formation_energy_eV_per_atom": -1.419, "energy_above_hull_meV_per_atom": 93, "band_gap_eV": 3.78, "gap_is_direct": false, "least_direct_gap_eV": 3.95, "density_g_per_cm3": 3.77, "volume_Å3_per_atom": 29.62, "magnetic_order": "antiferromagnetic", "kind_of_order_is_decided_in_this_method": true, "net_moment_μB_per_formula_unit": 0.0, "formation_energy_with_spin_orbit_eV_per_atom": -1.363, "band_gap_with_spin_orbit_eV": 3.28, "dimensions_of_bonding": 3, "is_polar": false, "nearest_neighbours_Å": {"Mn–Cl": 2.35, "Pb–Cl": 2.92}, "neighbours": {"Pb": "8 Cl (4 at 2.92 and 4 at 3.12 Å)", "Mn": "4 Cl at 2.35 Å [MnCl₄ tetrahedron, angles 94 to 118°]", "Cl": "1 Mn at 2.35 Å and 2 Pb at 2.92 and 3.12 Å"}, "lowest_mixture_of_other_formulas": [{"formula": "MnCl2", "space_group": "R-3m", "share_of_atoms": 0.5, "formation_energy_eV_per_atom": -1.635, "structure_is_from": "the Materials Project"}, {"formula": "PbCl2", "space_group": "Pnma", "share_of_atoms": 0.5, "formation_energy_eV_per_atom": -1.389, "structure_is_from": "the Materials Project"}], "energy_above_that_mixture_meV_per_atom": 93}, "notes_on_the_results": {"notes": ["Through its 8 Cl, Pb shares edges with 4 Pb and 2 Mn, and corners with 4 Mn. Through its 4 Cl, Mn shares edges with 2 Pb, and corners with 4 Pb.", "Occupations of the d shells' natural orbitals, out of 1 for each spin, with U = 1.7 eV on Mn: Mn, majority 1.00 × 2, 0.99 × 3 and minority 0.08 × 2, 0.05, 0.04, 0.03."]}, "run_times": {"relaxation_and_ground_state": ["The learned potential PET-OMat, first guess at the structure, which DFT may not use (12 atoms): 11 s on 4 vCPUs (Intel Xeon).", "r²SCAN+U+rVV10 single point, 4 runs (12 atoms, spin-polarised): from 12 s (3×3×3 k-mesh) to 19 s (32 k-points, light settings) on 4 vCPUs (Intel Xeon), summing to 64 s.", "r²SCAN+U+rVV10 single point, 6 runs (spin-polarised): from 8 s (12 atoms, 5×5×5 k-mesh) to 25 s (24 atoms, 64 k-points) on 16 vCPUs (Intel Xeon), summing to 79 s.", "r²SCAN+U+rVV10 relaxation (12 atoms, 3×3×3 k-mesh, spin-polarised, 5 steps): 16 s on 16 vCPUs (Intel Xeon).", "r²SCAN+U+rVV10 single point with band energies, 4 runs (24 atoms, spin-polarised): from 14 s (16 k-points, bands at 13 k-points) to 81 s (64 k-points, bands at 70 k-points) on 16 vCPUs (Intel Xeon), summing to 3.6 min.", "r²SCAN+U+rVV10+SOC single point with band energies, 2 runs (24 atoms, 16 k-points): 74 s (bands at 13 k-points) and 1.8 min (with a search for the band edges over many further k-points) on 16 vCPUs (Intel Xeon).", "Together these used 2.3 vCPU-hours."]}}